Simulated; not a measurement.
{"formula": "Li3SmSb2", "space_group": "P-3m1", "property": "point defect", "of": {"defect": "interstitial H"}, "method": {"name": "HSE06 supercell at one k-point, with the atoms held where r²SCAN left them after a search in PBEsol, and corrected for its size", "program": "VASP 6.6.1, with our DFT code for the band gap and the permittivities, and pydefect 0.10.1 for the correction", "known_error": "Hydrogen's levels were 0.09 eV from measured ones on average in eight semiconductors; those tests had no host whose gap r²SCAN closes."}, "notes": ["Charges from +1 to −1 were calculated, in a supercell of 54 atoms whose images lie 10.7 Å apart. There, at one mean-value k-point, away from Γ, VASP relaxed nine defect structures with PBEsol, and then, with r²SCAN, the best at each charge that the defect held. A relaxation stops, often at its first step in the second functional, once it is predicted to gain under 4 meV more in the first or 8 meV in the second, and that gain is counted. One that runs out of steps may have up to 50 meV left. The size correction (after Kumagai and Oba) uses a static permittivity of 26 to 29 by axis, from our DFT code's perturbation theory with r²SCAN. That functional gives this crystal next to no gap, so the permittivity is a rough one, from a coarse k-mesh that avoids the points of high symmetry, and with the response to a field in HSE06.", "The remaining notes are on the crystal's structure and ground state.", "Sm is calculated as trivalent, with its 4f electrons held in the core, so their moment and levels are left out. Its PAW file is pslibrary's, regenerated with an added f projector that was set by agreement with VASP.", "The ground state's values with spin–orbit coupling are our DFT code's without it, plus the changes that VASP finds in r²SCAN, since our DFT code can't add it with our PAW files that hold 4f electrons in the core."], "caution": "Some of these results are doubtful; see the notes after them.", "structure": {"cell": {"a": 4.567, "c": 7.279}, "sites": [["Li", "1a", 0, 0, 0], ["Li", "2d", "1/3", "2/3", 0.1463], ["Sm", "1b", 0, 0, 0.5], ["Sb", "2d", "1/3", "2/3", 0.7526]], "relaxed_in": "r²SCAN", "starting_structure": "a calculated one from the Materials Project"}, "values": {"stable_charges": [0, -1], "transition_levels": [{"charges": "0/-1", "above_valence_band_eV": 0.0, "below_conduction_band_eV": 0.07, "kind": "shallow acceptor"}]}, "ground_state": {"method": "r²SCAN", "program": "our DFT code", "energy_above_hull_meV_per_atom": 0, "magnetic_order_without_4f_moments": "none"}, "notes_on_the_results": {"notes": ["VASP then ran HSE06 on three of the defect's structures and on the perfect cell, with the atoms held. Those are the states that were stable in r²SCAN or might become so, and the hybrid hasn't tested any other charge. The valence-band top is the perfect cell's highest level, moved by r²SCAN's step from its k-point to the true top, and the gap of 0.1 eV is HSE06's by our DFT code. Spin–orbit coupling is left out, and may narrow that gap by up to a few tenths of an eV. The 4f electrons of Sm are held in the core, so any band edge, level or trapping that they would bring is left out.", "As the Fermi level rises through the gap, the defect's charge goes from 0 to −1. (0/−1) is shallow: no deeper state of its hole was found, and a hydrogen-like model with a calculated band mass of 0.23 free-electron masses binds it by under 0.01 eV. No positive state was found to be stable in the gap (though the crossing (+1/−1) lies only 0.18 eV inside the valence band).", "Counting from the valence-band top, the study from r²SCAN's energies, in the same gap, has (0/−1) shallow, under 0.01 eV from the valence-band top by a hydrogen-like model.", "At a charge of −1, it has 1 Li at 1.89 Å and 3 Sm at 2.41 to 2.44 Å.", "In HSE06 some of the charge is in a band at a charge of 0, so that state is left out.", "These further numbers aren't settled. A state at a charge of 0 isn't counted, since some of the charge is in a band. If it is counted, then by HSE06's own states, at +1, 0 and −1, (0/−1) lies 0.17 eV inside the valence band. The energy of so spread a hole depends on the cell. At its one k-point, the perfect crystal's highest filled level lies 0.35 eV below the valence-band top, and the hole gains up to 0.11 eV by exchange with itself.", "Only its likeliest places were calculated, so a lower one may have been missed. With so narrow a gap in r²SCAN the bands are far from parabolic, so the band mass is rough, and so is a shallow level's depth. Only the nearest neighbours are listed, so longer bonds may be left out.", "A shallow level's depth isn't the hybrid's own, since the model takes its mass and permittivity from the study in r²SCAN. The level (0/−1) lies so near the conduction-band bottom that the charge −1 may not be stable.", "In r²SCAN the crystal's bands meet or nearly do, so its step to the valence-band top is rough.", "The remaining notes are on the crystal's structure and ground state.", "The ground state's bands, in r²SCAN, touch or overlap only slightly, and that functional can close a real gap."]}, "run_times": {"this_property": ["Our DFT code, r²SCAN single point, 2 runs (6 atoms): 6 s (100 k-points) and 9 s (320 k-points) on 4 vCPUs (Intel Xeon).", "Our DFT code, HSE06 single point (6 atoms, 144 k-points): 17 s on 16 vCPUs (AMD EPYC).", "Our DFT code, r²SCAN single point with band energies (6 atoms, 196 k-points, bands at 4 k-points): 7 s on 4 vCPUs (Intel Xeon).", "Our DFT code, r²SCAN DFPT permittivity and Born charges with their ground state, stopped by an error (6 atoms, 75 k-points): 41 s on 16 vCPUs (Intel Xeon).", "Our DFT code, HSE06 DFPT permittivity and Born charges with their ground state (6 atoms, 75 k-points): 8.2 min on 16 vCPUs (AMD EPYC).", "Our DFT code, r²SCAN DFPT Γ-point phonons with their ground state (6 atoms, 75 k-points): 5.8 min on 4 vCPUs (Intel Xeon).", "pydefect, finite-size charge corrections, 11 runs: 1 to 2 s each on 4 vCPUs, summing to 21 s.", "Its runs, timed or not, include those on the perfect crystal, and the semilocal search for the defect's structures."]}}